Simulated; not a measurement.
{"formula": "Y3SiO", "space_group": "Pnma", "property": "plasma frequency and Fermi velocity", "method": {"name": "r²SCAN", "program": "The DFT code and BoltzTraP2 26.3.1", "known_error": "In our tests on 28 metals, its plasma frequencies missed the measured ones by 13% in the median and were mostly too high, most of all in the magnets Fe and FeSn, at 1.7 and 2.6 times the measured."}, "notes": ["BoltzTraP2 interpolated the bands from 240 irreducible k-points. The sums over the Fermi surface are at 300 K, without spin–orbit coupling. The plasma frequency is Drude's, unscreened. All electrons are taken to have one mean free path λ, which isn't calculated. Correlations that make electrons heavier are left out.", "These are the figures of the magnetic order that is given, and can change much with that order.", "The remaining notes are on the crystal's structure and ground state.", "r²SCAN can give a metal moments that are too large, or that the real one lacks, and can choose the wrong order."], "caution": "Some of these results are doubtful; see the notes after them.", "values": {"plasma_frequency_eV": 1.48, "rms_fermi_velocity_1e5_m_per_s": 2.54, "resistivity_times_mean_free_path_1e-16_ohm_m2": 64.5, "lowest_plasma_frequency_eV": 1.25, "highest_plasma_frequency_eV": 1.67, "resistivity_times_mean_free_path_along_best_axis_1e-16_ohm_m2": 53.9, "resistivity_times_mean_free_path_along_worst_axis_1e-16_ohm_m2": 82.4, "spin_polarisation_of_current_percent": 66}, "structure": {"cell": {"a": 7.272, "b": 9.158, "c": 6.255}, "sites": [["Y", "4c", 0.0279, 0.25, 0.1126], ["Y", "8d", 0.1861, 0.0511, 0.671], ["Si", "4c", 0.389, 0.25, 0.9434], ["O", "4a", 0, 0, 0]], "relaxed_in": "r²SCAN", "starting_structure": "a calculated one from the Open Quantum Materials Database"}, "ground_state": {"method": "r²SCAN", "program": "dft", "energy_above_hull_meV_per_atom": 76, "magnetic_order": "ferromagnetic", "kind_of_order_is_decided_in_this_method": false}, "notes_on_the_results": {"notes": ["The plasma frequency is 1.67 eV along a, 1.48 along b and 1.25 along c, with a root mean square of 1.48.", "The resistivity times λ is 53.9 × 10⁻¹⁶ Ω m² along a, 63.4 along b and 82.4 along c, with a harmonic mean of 64.5.", "The mean plasma frequency is 1.34 eV for the majority spin and 0.61 eV for the minority spin, which add in squares. In these sums the two spins have 0.18 and 0.09 states per eV and atom, with root-mean-square velocities of 2.85 and 1.79 × 10⁵ m/s. With one relaxation time, the current's spin polarisation is 66%, in favour of the majority spin.", "In this method it has few carriers, whose number rests on a slight overlap of the bands, so these figures are only rough.", "The remaining notes are on the crystal's structure and ground state.", "The magnetic order is undecided, since a rougher run with opposed spins, which are slight within the atomic spheres, ended near or below parallel spins and wasn't followed up."]}, "run_times": {"this_property": ["r²SCAN single point with band energies, 5 runs (20 atoms, 240 k-points, spin-polarised): from 39 s (bands at 42 k-points) to 98 s (bands at 105 k-points) on 16 vCPUs (AMD EPYC), summing to 6.3 min.", "BoltzTraP2, band interpolation and Boltzmann transport, 3 runs (20 atoms): from 3 s (18 bands, 42 irreducible k-points) to 5 s (20 bands, 240 irreducible k-points) on 4 vCPUs (AMD EPYC), summing to 11 s.", "Together these used 1.7 vCPU-hours."]}}